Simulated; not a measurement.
{"formula": "Ag5AsSe4Cl2", "space_group": "Amm2", "property": "band gap", "method": {"name": "HSE06, without phonons or spin–orbit coupling, but for the values that name the coupling", "program": "dft", "known_error": "In our tests on 80 compounds of Cu or Ag, HSE06 missed the measured gap by 0.35 eV on average, and was usually too narrow."}, "notes": ["HSE06's band edges were sought on its k-mesh, at points where the ground state's bands lie at or near their edges, and where its own levels pointed to a narrower gap. So a place that symmetry doesn't fix is usually taken from those bands, and is only rough.", "Coordinates of k are in the reciprocal axes of the conventional cell."], "structure": {"cell": {"a": 7.764, "b": 11.82, "c": 6.137}, "sites": [["Ag", "2a", 0, 0, 0], ["Ag", "8f", 0.2657, 0.2031, 0.5324], ["As", "2b", 0.5, 0, 0.9253], ["Se", "4c", 0.2487, 0, 0.7127], ["Se", "4e", 0.5, 0.1567, 0.1656], ["Cl", "4d", 0, 0.171, 0.2712]], "relaxed_in": "r²SCAN+rVV10", "starting_structure": "a calculated one, made by putting other elements into a structure from the Materials Project or the Crystallography Open Database and relaxing it with the learned potential PET-OMat"}, "values": {"band_gap_eV": 1.42, "gap_type": "indirect", "valence_top_at": "near k = (0.5, 1, 0.33)", "conduction_bottom_at": "Γ", "least_direct_gap_eV": 1.47, "least_direct_gap_at": "Γ", "band_gap_with_spin_orbit_eV": 1.41}, "ground_state": {"method": "r²SCAN+rVV10", "program": "dft", "energy_above_hull_meV_per_atom": 11, "band_gap_eV": 0.79, "magnetic_order": "none"}, "notes_on_the_results": {"notes": ["The gap with spin–orbit coupling is HSE06's, less the 0.01 eV that the coupling takes from the gap in r²SCAN on this structure."]}, "run_times": {"this_property": ["HSE06 single point with band energies (12 atoms, 90 k-points, bands at 5 k-points): 2.0 min on 16 vCPUs (Intel Xeon).", "r²SCAN single point, 2 runs (12 atoms): 7 s (45 k-points) and 16 s (144 k-points) on 4 vCPUs (AMD EPYC).", "r²SCAN single point with band energies (12 atoms, 90 k-points, bands at 107 k-points): 23 s on 16 vCPUs (Intel Xeon).", "r²SCAN single point with band energies, 2 runs (12 atoms, 90 k-points): 16 s (bands at 14 k-points) and 16 s (bands at 15 k-points) on 4 vCPUs (AMD EPYC).", "r²SCAN+SOC single point with band energies (12 atoms, 72 k-points, with a search for the band edges over many further k-points): 40 s on 16 vCPUs (AMD EPYC).", "Together these used 53 vCPU-minutes.", "Of these, the runs added for a study of the band edges with spin–orbit coupling (methods run: r²SCAN, r²SCAN+SOC) used 20 vCPU-minutes.", "A calculation may also rest on runs that weren't added for it."]}}